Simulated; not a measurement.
{"formula": "Na2ZnNiF6", "space_group": "P2_1/c", "property": "effective masses", "method": {"name": "r²SCAN+U without spin–orbit coupling or phonons, as the bare bands' conductivity masses, averaged over each edge's carriers at 300 K", "program": "The DFT code and BoltzTraP2 26.3.1"}, "notes": ["A carrier's mass is the harmonic mean over directions.", "The distance to the next band is the least at one k-point, among the states within 0.1 eV of the edge.", "The moments are held in their order, which a real crystal may have lost at 300 K. Another order, even of nearly the same energy, can halve or double a heavy mass.", "Values are capped at 50 mₑ. A heavier mass is only rough, and the interpolation's noise can make it far too light.", "These masses can depend strongly on the U, and with the same U two codes differed by a quarter in one of our tests. Real carriers in such a crystal may hop as small polarons, which are left out.", "The remaining notes are on the crystal's structure and ground state.", "In our tests on five chlorides and bromides, the gap in r²SCAN with a U was up to 1.5 eV too narrow. We have tested no fluoride, whose gap may be several eV too narrow.", "r²SCAN+U can choose the wrong magnetic order, or give one to a crystal that really has none."], "caution": "Some of these results are doubtful; see the notes after them.", "structure": {"cell": {"a": 5.346, "b": 5.561, "c": 9.355, "beta": 124.76}, "sites": [["Na", "4e", 0.2679, 0.0614, 0.7501], ["Zn", "2a", 0, 0, 0], ["Ni", "2d", 0.5, 0, 0.5], ["F", "4e", 0.1442, 0.0374, 0.2513], ["F", "4e", 0.2524, 0.6989, 0.0555], ["F", "4e", 0.3616, 0.201, 0.056]], "relaxed_in": "r²SCAN+U (U = 2.4 eV on Ni)", "starting_structure": "a calculated one from the Alexandria database"}, "values": {"electron_mass_mₑ": 3.8, "electron_masses_by_direction_mₑ": {"along b": 2.5, "along a": 3.2, "normal to the ab plane": 12}, "electron_density_of_states_mass_mₑ": 4.1, "effective_density_of_conduction_states_at_300_K_per_cm3": 2.1e+20, "conduction_bottom_at": "Γ", "distance_to_the_next_conduction_band_of_its_spin_eV": 0.05, "hole_mass_mₑ": 1.7, "hole_masses_by_direction_mₑ": {"along b": 1.0, "along a": 1.2, "normal to the ab plane": "over 50"}, "hole_density_of_states_mass_mₑ": 3.3, "effective_density_of_valence_states_at_300_K_per_cm3": 1.5e+20, "valence_top_at": "Γ", "distance_to_the_next_valence_band_of_its_spin_eV": 0.11}, "ground_state": {"method": "r²SCAN+U", "program": "dft", "energy_above_hull_meV_per_atom": 2, "magnetic_order": "antiferromagnetic"}, "notes_on_the_results": {"notes": ["Holes, whose edge lies at Γ: 1.02 mₑ along b, 1.25 along a and over 110 normal to the ab plane, with a harmonic mean of 1.67. Their density-of-states mass, with all bands and valleys, is 3.32 mₑ. At the edge's own wavevector, the next band of its spin lies 0.20 eV lower. Among the states within 0.1 eV of the edge, that vertical distance falls to about 0.11 eV."], "on_the_method": {"known_error": "We have no test on magnets or on bands as narrow as its electrons', whose masses depend strongly on the functional and the U, and whose real carriers often hop as small polarons."}}, "run_times": {"this_property": ["r²SCAN+U single point with band energies, 6 runs (20 atoms, 180 k-points, spin-polarised): from 21 s (bands at 1 k-point) to 53 s (bands at 320 k-points) on 16 vCPUs (AMD EPYC), summing to 3.5 min.", "BoltzTraP2, band interpolation and Boltzmann transport (20 atoms, 12 bands, 650 irreducible k-points): 14 s on 4 vCPUs (AMD EPYC).", "Together these used 57 vCPU-minutes."]}}